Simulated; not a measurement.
{"material": "amorphous SiO₂/largely crystalline HfO₂ with an oxide layer of Sn", "family": "dipole layers between amorphous silica and largely crystalline hafnia", "design": {"dopant": "Sn", "codopant": null, "share": 50}, "added_cations_1e14_per_cm2": {"Sn": 7.26}, "method": "Learned potentials made this structure. NEP89 quenched the two films, and PET-MAD relaxed them, and then, with every mass set to 25 u, melted the middle of the stack at 5000 K, held it at 3200 K for 4.5 ps, cooled it to 1400 K in 9 ps and then to 100 K, and relaxed it. r²SCAN at 500 eV (PAW, Γ point, dipole correction) then relaxed it for up to 12 steps, towards 0.12 eV/Å. Atoms tagged 0 stayed where the potentials put them, and those tagged 2 moved as one body. The undoped stacks' and crystalline oxides' values were calculated beforehand in the DFT code, with the same PAW files. A threshold shift is the vacuum step of a blank, which is the same stack with a layer of HfO₂, less this stack's.", "check_against_measurements": "This method missed its check: for six elements, differences between mean shifts were 0.32 V off, where 0.25 was allowed and predicting no change gives 0.44. That supports a large change's direction, and not its size. The other quantities are unchecked. No measured shift was compared for Sn.", "limits": "There is no silicon channel, gate metal or fixed charge, and the layer was put at the interface by hand. The potentials have no explicit long-range electrostatics. PET-MAD's energies favour large dipoles more than r²SCAN's do, so it probably exaggerates differences between layers. The slab's free faces can set its gap. The melt's height is fixed by an assumed volume for each oxide, which the added thickness mostly repeats.", "note": "This is one small glass. Its step scatters from glass to glass by 0.6 to 1.2 V, depending on the layer, so only the mean of many is a prediction. A state's shares are as the DFT code divides it among the atoms, and another division would give other shares.", "zero_of_the_shifts": "The blank only adds HfO₂ to HfO₂, which should shift nothing, yet its vacuum step lies 0.26 ± 0.05 V from that of the stack with no layer, for an unknown cause. So the zero of these shifts is unsure by about that much, and those from the blank were mostly more negative than the measured ones. This layer's mean shift is negative from the blank and positive from the stack with no layer, so the calculation doesn't show which way it moves a threshold.", "threshold_shift_of_all_cells_V": {"mean": -0.005, "standard_error": 0.066, "cells": 121, "mean_from_the_stack_with_no_layer": 0.246}, "r2SCAN": {"vacuum_step_hafnia_less_silica_eV": -0.626, "slab_gap_eV": 1.844, "highest_filled_state_shares": {"O": 0.95, "Si": 0.0, "Hf": 0.05, "Sn": 0.0}, "lowest_empty_state_shares": {"O": 0.54, "Si": 0.02, "Hf": 0.03, "Sn": 0.41}, "threshold_shift_V": -1.019, "largest_force_left_eV_per_angstrom": 0.083, "dopants": {"Sn": {"effective_coordination_number": 4.93, "oxygen_bond_angstrom": 2.029, "share_of_its_oxygens_on_Si": 0.45, "share_of_its_oxygens_on_Hf": 0.61}}, "Si_O_Si_bridges": 40, "oxygens_on_one_Si": 16, "O_O_bonds": 0}, "structure_from_the_learned_potentials": {"cell_angstrom": [10.5, 10.5, 29.0], "elements": "O O O O O O Si Si Si O O O Si O Si Si Si Si O O O O O Si O O O Si O O Si O O O Si O O O Si O O Si O O O O O Si Si O Si O O O O O Si O O Si O Si O Si Si Si O O Si O O O O Hf Hf O Hf Hf O O Hf O O O Hf O O O O O O O Hf O Hf O O O O O Hf Hf O O O Hf Hf Hf O Hf O Hf O O O Hf O Hf O O O O O Hf O O O O O Hf O O Hf O Hf O O O Hf O O Hf Hf O Sn O O O O O Sn O O O Sn O Sn Sn Sn Sn O O O O O Sn O O", "tags": "110011000000110100011000011101011011011011000001000010111000010101010111122221121222212121222121212221222112111121121212212111122212111111112212111111111111111111111111", "positions_angstrom": [[6.171, 2.919, 15.002], [2.554, 4.709, 13.029], [2.245, 6.961, 5.846], [9.739, 0.756, 5.059], [10.459, 10.033, 12.268], [7.014, 10.052, 10.079], [4.377, 3.445, 6.627], [8.325, 4.834, 6.407], [2.793, 5.748, 6.774], [3.972, 4.904, 5.995], [1.731, 2.239, 8.697], [9.006, 8.667, 5.387], [4.044, 9.304, 11.126], [5.239, 9.258, 12.269], [6.05, 4.673, 8.635], [9.023, 5.844, 13.949], [5.438, 9.182, 6.463], [8.047, 7.608, 6.184], [8.058, 1.578, 6.83], [4.921, 3.7, 12.631], [3.95, 7.946, 10.255], [2.16, 9.079, 7.596], [0.265, 2.458, 6.635], [9.608, 6.411, 8.418], [4.755, 3.789, 8.187], [7.002, 3.703, 9.528], [3.119, 3.862, 17.984], [1.096, 10.25, 11.124], [3.973, 8.956, 5.788], [9.506, 2.398, 9.654], [6.451, 1.424, 6.707], [7.514, 1.896, 11.417], [3.677, 5.391, 10.75], [10.213, 9.863, 7.266], [9.968, 5.036, 11.207], [0.698, 4.073, 10.615], [1.187, 9.284, 5.188], [5.639, 6.088, 9.262], [5.072, 2.624, 13.823], [9.506, 5.06, 7.52], [9.625, 6.102, 10.008], [3.982, 5.068, 12.343], [5.422, 9.258, 8.106], [1.712, 4.614, 7.246], [3.032, 2.526, 6.513], [6.487, 8.022, 6.057], [5.645, 2.652, 5.995], [4.082, 6.485, 9.58], [9.346, 2.083, 5.969], [3.34, 6.514, 8.086], [2.411, 8.58, 6.06], [6.914, 4.845, 7.254], [8.024, 0.2, 13.514], [8.411, 7.38, 7.793], [0.671, 9.524, 9.735], [9.58, 6.929, 15.142], [0.636, 2.549, 9.96], [0.404, 7.352, 8.189], [8.251, 6.157, 5.47], [1.647, 2.975, 7.268], [6.047, 0.08, 5.904], [3.781, 6.513, 16.363], [5.942, 1.275, 8.24], [8.14, 2.986, 10.432], [10.173, 9.781, 5.645], [5.756, 10.437, 9.134], [8.738, 3.546, 5.486], [4.496, 0.077, 10.176], [0.667, 8.96, 8.21], [8.638, 4.166, 11.405], [2.547, 9.678, 11.66], [1.182, 1.371, 10.943], [1.047, 3.772, 15.657], [2.019, 4.406, 22.409], [9.016, 4.4, 22.415], [0.268, 0.264, 22.117], [0.273, 6.989, 23.51], [7.066, 8.002, 19.906], [5.442, 6.926, 20.175], [7.271, 5.515, 22.13], [0.02, 0.436, 16.797], [7.271, 0.266, 22.124], [5.522, 5.846, 23.941], [0.252, 2.986, 21.926], [3.769, 1.736, 23.51], [5.521, 4.252, 20.386], [2.018, 0.596, 23.927], [10.126, 7.412, 17.898], [5.516, 3.034, 23.894], [2.129, 9.364, 20.325], [2.028, 8.289, 23.873], [3.787, 8.238, 21.922], [0.264, 1.738, 23.509], [0.235, 4.516, 18.127], [3.778, 6.991, 23.509], [1.913, 1.875, 19.907], [9.023, 8.287, 23.887], [8.0, 4.097, 17.395], [2.023, 5.85, 23.933], [2.011, 3.036, 23.876], [5.523, 9.651, 22.406], [2.46, 0.322, 18.898], [9.019, 0.591, 23.935], [3.772, 0.266, 22.115], [5.528, 8.288, 23.885], [7.264, 4.543, 19.304], [6.721, 0.242, 15.203], [5.522, 4.4, 22.418], [6.904, 8.771, 18.001], [3.959, 3.197, 19.599], [1.978, 4.361, 20.233], [8.1, 7.66, 16.859], [5.514, 0.591, 23.933], [9.462, 1.592, 15.45], [1.875, 7.014, 19.514], [7.267, 1.737, 23.517], [3.926, 6.564, 18.001], [9.018, 9.65, 22.408], [6.832, 6.247, 16.054], [9.026, 5.844, 23.939], [3.777, 2.987, 21.929], [2.038, 1.064, 17.038], [3.775, 5.513, 22.125], [5.561, 10.381, 18.159], [10.474, 2.816, 12.952], [5.734, 3.598, 18.187], [4.783, 0.112, 15.995], [9.01, 3.034, 23.893], [7.265, 2.984, 21.932], [2.021, 9.655, 22.402], [8.954, 8.963, 20.225], [0.269, 5.512, 22.124], [3.803, 7.888, 19.739], [4.43, 5.142, 15.77], [0.3, 3.144, 19.689], [0.568, 9.959, 18.507], [4.368, 1.299, 18.992], [1.508, 9.476, 15.737], [0.29, 8.382, 19.695], [8.982, 4.018, 20.23], [0.267, 8.237, 21.924], [7.275, 6.991, 23.516], [9.753, 3.533, 16.416], [7.277, 8.236, 21.927], [6.702, 0.19, 11.924], [6.923, 8.74, 15.232], [7.622, 6.476, 13.424], [10.098, 2.03, 18.026], [4.33, 7.718, 15.456], [10.103, 5.764, 12.684], [0.557, 7.819, 16.131], [4.751, 6.338, 12.97], [2.063, 6.451, 16.387], [5.634, 9.546, 20.133], [5.95, 7.115, 14.342], [7.013, 0.731, 17.044], [2.002, 5.414, 18.321], [9.906, 1.018, 13.469], [6.172, 4.317, 16.408], [1.683, 3.202, 13.92], [1.414, 1.097, 14.254], [9.418, 9.287, 16.341], [8.91, 4.49, 14.827], [3.804, 9.305, 18.246], [7.733, 6.436, 18.753], [2.952, 0.472, 15.367], [3.576, 2.34, 14.48], [5.597, 1.111, 13.445]]}, "structure_after_r2SCAN": {"cell_angstrom": [10.5, 10.5, 29.0], "elements": "O O O O O O Si Si Si O O O Si O Si Si Si Si O O O O O Si O O O Si O O Si O O O Si O O O Si O O Si O O O O O Si Si O Si O O O O O Si O O Si O Si O Si Si Si O O Si O O O O Hf Hf O Hf Hf O O Hf O O O Hf O O O O O O O Hf O Hf O O O O O Hf Hf O O O Hf Hf Hf O Hf O Hf O O O Hf O Hf O O O O O Hf O O O O O Hf O O Hf O Hf O O O Hf O O Hf Hf O Sn O O O O O Sn O O O Sn O Sn Sn Sn Sn O O O O O Sn O O", "tags": "110011000000110100011000011101011011011011000001000010111000010101010111122221121222212121222121212221222112111121121212212111122212111111112212111111111111111111111111", "positions_angstrom": [[5.756, 2.904, 14.755], [2.342, 4.719, 12.879], [2.245, 6.961, 5.846], [9.739, 0.756, 5.059], [10.418, 10.104, 12.186], [7.075, 10.018, 9.996], [4.377, 3.445, 6.627], [8.325, 4.834, 6.407], [2.793, 5.748, 6.774], [3.972, 4.904, 5.995], [1.731, 2.239, 8.697], [9.006, 8.667, 5.387], [4.015, 9.232, 11.142], [5.23, 9.063, 12.276], [6.05, 4.673, 8.635], [8.681, 5.968, 13.651], [5.438, 9.182, 6.463], [8.047, 7.608, 6.184], [8.058, 1.578, 6.83], [4.66, 3.654, 12.345], [3.893, 7.934, 10.215], [2.16, 9.079, 7.596], [0.265, 2.458, 6.635], [9.608, 6.411, 8.418], [4.755, 3.789, 8.187], [6.962, 3.6, 9.479], [2.656, 3.921, 17.517], [1.096, 10.288, 11.104], [3.973, 8.956, 5.788], [9.533, 2.394, 9.592], [6.451, 1.424, 6.707], [7.722, 1.802, 11.408], [3.447, 5.345, 10.574], [10.213, 9.863, 7.266], [9.916, 5.056, 11.144], [0.661, 4.123, 10.53], [1.187, 9.284, 5.188], [5.616, 6.052, 9.325], [4.779, 2.551, 13.499], [9.506, 5.06, 7.52], [9.584, 6.156, 9.989], [3.754, 5.046, 12.162], [5.422, 9.258, 8.106], [1.712, 4.614, 7.246], [3.032, 2.526, 6.513], [6.487, 8.022, 6.057], [5.645, 2.652, 5.995], [4.04, 6.461, 9.557], [9.346, 2.083, 5.969], [3.34, 6.514, 8.086], [2.411, 8.58, 6.06], [6.914, 4.845, 7.254], [7.905, 0.025, 13.333], [8.411, 7.38, 7.793], [0.706, 9.544, 9.718], [9.211, 6.978, 14.89], [0.646, 2.573, 9.944], [0.404, 7.352, 8.189], [8.251, 6.157, 5.47], [1.647, 2.975, 7.268], [6.047, 0.08, 5.904], [3.398, 6.643, 15.857], [5.942, 1.275, 8.24], [8.16, 2.958, 10.362], [10.173, 9.781, 5.645], [5.782, 10.425, 9.112], [8.738, 3.546, 5.486], [4.61, 0.032, 10.28], [0.667, 8.96, 8.21], [8.566, 4.207, 11.275], [2.55, 9.708, 11.674], [1.24, 1.406, 10.924], [0.61, 3.919, 15.354], [1.615, 4.437, 21.97], [8.612, 4.431, 21.976], [-0.137, 0.296, 21.679], [-0.131, 7.02, 23.072], [6.702, 8.087, 19.476], [5.085, 6.953, 19.648], [6.866, 5.546, 21.692], [-0.195, 0.63, 16.322], [6.866, 0.297, 21.686], [5.118, 5.877, 23.503], [-0.152, 3.017, 21.488], [3.365, 1.768, 23.071], [5.105, 4.293, 19.966], [1.613, 0.628, 23.489], [9.74, 7.576, 17.484], [5.112, 3.065, 23.456], [1.744, 9.408, 19.9], [1.624, 8.32, 23.435], [3.382, 8.27, 21.483], [-0.14, 1.769, 23.071], [-0.217, 4.694, 17.726], [3.373, 7.023, 23.071], [1.508, 1.989, 19.492], [8.619, 8.318, 23.449], [7.553, 4.226, 16.999], [1.619, 5.881, 23.495], [1.607, 3.067, 23.438], [5.119, 9.682, 21.967], [2.131, 0.412, 18.577], [8.615, 0.622, 23.496], [3.368, 0.297, 21.677], [5.123, 8.319, 23.446], [6.82, 4.682, 18.904], [6.649, 0.521, 15.041], [5.118, 4.432, 21.979], [6.592, 8.926, 17.621], [3.522, 3.309, 19.162], [1.588, 4.464, 19.784], [7.734, 7.782, 16.457], [5.11, 0.622, 23.494], [8.841, 1.706, 15.098], [1.484, 7.114, 19.005], [6.862, 1.769, 23.078], [3.532, 6.682, 17.496], [8.614, 9.682, 21.969], [6.435, 6.419, 15.61], [8.622, 5.875, 23.5], [3.373, 3.018, 21.49], [1.859, 1.149, 16.715], [3.37, 5.544, 21.686], [5.223, 10.511, 17.825], [10.322, 2.856, 12.651], [5.268, 3.824, 17.747], [4.609, 0.27, 15.699], [8.606, 3.066, 23.454], [6.861, 3.015, 21.493], [1.617, 9.686, 21.963], [8.576, 9.069, 19.795], [-0.135, 5.543, 21.686], [3.44, 7.946, 19.28], [4.0, 5.225, 15.316], [-0.088, 3.274, 19.261], [0.252, 10.092, 18.037], [4.022, 1.413, 18.668], [1.395, 9.437, 15.37], [-0.091, 8.511, 19.236], [8.562, 4.096, 19.781], [-0.137, 8.268, 21.486], [6.871, 7.022, 23.078], [9.284, 3.678, 16.07], [6.872, 8.267, 21.488], [6.658, 0.134, 11.802], [6.64, 8.953, 14.966], [7.393, 6.732, 13.032], [9.789, 2.174, 17.556], [3.976, 7.85, 14.961], [9.953, 5.837, 12.58], [0.204, 7.961, 15.742], [4.578, 6.309, 12.679], [1.676, 6.557, 15.883], [5.221, 9.569, 19.74], [5.683, 7.458, 13.865], [6.759, 0.931, 16.908], [1.603, 5.514, 17.815], [9.587, 1.129, 13.177], [5.756, 4.51, 15.98], [1.415, 3.242, 13.76], [0.863, 1.184, 14.398], [9.212, 9.465, 15.836], [8.422, 4.581, 14.438], [3.461, 9.414, 17.839], [7.393, 6.553, 18.311], [2.72, 0.395, 15.108], [3.232, 2.131, 13.984], [5.468, 1.119, 13.118]]}, "run_times": ["melt and quench of 2 cells with the learned potential PET-MAD, 64 runs (168 atoms): 2,210 to 6,397 s each on 4 vCPUs (AMD EPYC, Intel Xeon).", "r²SCAN relaxation, 126 runs (168 atoms): 108 to 1,826 s each on 16 vCPUs (AMD EPYC, Intel Xeon).", "HSE06 single point, 4 runs (168 atoms): 455 to 894 s each on 16 vCPUs (AMD EPYC, Intel Xeon)."]}